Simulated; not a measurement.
{"formula": "Rb2SrMgI6", "space_group": "R-3", "property": "Bader charges", "method": {"name": "r²SCAN+rVV10, with Bader's analysis of the density", "program": "our DFT code", "known_error": "In our tests on over 100 crystals, our DFT code's and VASP's mean charges of an element differed by 0.01 e in the median, and by about 0.3 e at most, in perchlorates, where our DFT code's match a calculation with all the electrons."}, "notes": ["A Bader charge is not an oxidation state: in a salt it's usually smaller, and in an alloy it also counts how the atoms share the space.", "Our own script averages the atoms' charges, and gives any maximum of the density on a bond between two like atoms of a non-metal or metalloid to those atoms.", "The values leave out spin–orbit coupling.", "The remaining notes are on the crystal's structure and ground state.", "The gap of a halide in r²SCAN+rVV10 is typically 25 to 35% too narrow, by our tests.", "With spin–orbit coupling a gap in r²SCAN+rVV10 is usually too narrow, so it needn't be nearer the real one than the gap without."], "values": {"mean_charges_e": {"Rb": 0.85, "Sr": 1.54, "Mg": 1.69, "I": -0.82}, "mean_basin_volumes_Å3": {"Rb": 32.6, "Sr": 20.1, "Mg": 6.6, "I": 56.1}}, "structure": {"cell": {"a": 8.594, "c": 20.11}, "sites": [["Rb", "6c", 0, 0, 0.2634], ["Sr", "3a", 0, 0, 0], ["Mg", "3b", 0, 0, 0.5], ["I", "18f", 0.0229, 0.4315, 0.2484]], "relaxed_in": "r²SCAN+rVV10", "starting_structure": "a calculated one from the Alexandria database"}, "ground_state": {"method": "r²SCAN+rVV10", "program": "our DFT code", "energy_above_hull_meV_per_atom": 45, "magnetic_order": "none"}, "notes_on_the_results": {"notes": ["The remaining notes are on the crystal's structure and ground state.", "The crystal's relaxation began in space group R3 with 10 atoms in the primitive cell, and ended within 0.03 Å of the higher symmetry of space group R-3."]}, "run_times": {"this_property": ["Our DFT code, r²SCAN+rVV10 single point with Bader charges (10 atoms, 98 k-points): 65 s on 4 vCPUs (Intel Xeon)."]}}